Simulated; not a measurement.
{"formula": "Ba3Al2N4", "space_group": "C2/c", "property": "effective masses", "method": {"name": "r²SCAN without spin–orbit coupling or phonons, as the bare bands' conductivity masses, averaged over each edge's carriers at 300 K", "program": "The DFT code and BoltzTraP2 26.3.1", "known_error": "In our tests against HSE06 with spin–orbit coupling, r²SCAN's mean masses were 8% off for the electrons of 12 semiconductors and 13% off for the holes of nine, which were mostly too light."}, "notes": ["A carrier's mass is the harmonic mean over directions.", "The distance to the next band is the least at one k-point, among the states within 0.1 eV of the edge.", "Coordinates of k are in the reciprocal axes of the conventional cell.", "The remaining notes are on the crystal's structure and ground state.", "The gap in r²SCAN is typically 20 to 30% too narrow, by our tests."], "values": {"electron_mass_mₑ": 1.1, "electron_masses_by_direction_mₑ": {"at 7° from the normal to the bc plane": 0.65, "at 7° from c": 1.2, "along b": 2.0}, "electron_density_of_states_mass_mₑ": 1.3, "effective_density_of_conduction_states_at_300_K_per_cm3": 3.5e+19, "conduction_bottom_at": "Γ", "distance_to_the_next_conduction_band_eV": 0.26, "hole_mass_mₑ": 1.7, "hole_masses_by_direction_mₑ": {"normal to the bc plane": 1.1, "along c": 1.9, "along b": 3.4}, "hole_density_of_states_mass_mₑ": 4.6, "effective_density_of_valence_states_at_300_K_per_cm3": 2.4e+20, "valence_top_at": "near k = (0.33, 0, 0.41)", "distance_to_the_next_valence_band_eV": 0.01}, "structure": {"cell": {"a": 11.889, "b": 8.981, "c": 5.905, "beta": 93.47}, "sites": [["Ba", "4e", 0, 0.1008, 0.25], ["Ba", "8f", 0.1243, 0.3623, 0.5727], ["Al", "8f", 0.2138, 0.1181, 0.9361], ["N", "8f", 0.1353, 0.2978, 0.0195], ["N", "8f", 0.187, 0.0514, 0.6289]], "relaxed_in": "r²SCAN", "starting_structure": "a calculated one from the Alexandria database"}, "ground_state": {"method": "r²SCAN", "program": "dft", "energy_above_hull_meV_per_atom": 91, "magnetic_order": "none"}, "notes_on_the_results": {"notes": ["The remaining notes are on the crystal's structure and ground state.", "The crystal lies 91 meV per atom above another structure of this formula, one from the Materials Project in space group Pnna."]}, "run_times": {"this_property": ["r²SCAN single point with band energies, 5 runs (18 atoms, 30 k-points): from 7 s (bands at 57 k-points) to 21 s (bands at 320 k-points) on 16 vCPUs, summing to 75 s.", "r²SCAN single point with band energies (18 atoms, 30 k-points, bands at 1 k-point): 11 s on 4 vCPUs (Intel Xeon).", "BoltzTraP2, band interpolation and Boltzmann transport (18 atoms, 7 bands, 553 irreducible k-points): 5 s on 4 vCPUs (AMD EPYC).", "Together these used 21 vCPU-minutes."]}}